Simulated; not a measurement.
{"formula": "TmPtSb", "space_group": "F-43m", "property": "self-trapping of a carrier as a small polaron", "of": {"carrier": "hole"}, "method": {"name": "r²SCAN supercell at one k-point, searched from several distortions in PBEsol, with the carrier's self-interaction avoided by taking its energy from an orbital of the distorted, neutral cell and its forces from a run with a twentieth of it", "program": "VASP 6.6.1, with our DFT code for the permittivities", "known_error": "In 34 cases in oxides and halides, of which only three were free holes, it agreed with measurement on whether a carrier traps itself."}, "notes": ["The values leave out spin–orbit coupling.", "The remaining notes are on the crystal's structure and ground state.", "Tm is calculated as trivalent, with its 4f electrons held in the core, so their moment and levels are left out. Its PAW file is pslibrary's, regenerated with an added f projector that was set by agreement with VASP.", "Tm's empty 4f level may really lie below the conduction band, and narrow the gap.", "The ground state's band edges weren't searched for again with spin–orbit coupling, so its gap with that may be too wide. The ground state's two gaps alone don't show whether spin–orbit coupling has inverted the bands.", "With spin–orbit coupling a gap in r²SCAN is usually too narrow, unless the bands are inverted, so it needn't be nearer the real one than the gap without.", "The ground state's values with spin–orbit coupling are our DFT code's without it, plus the changes that VASP finds in r²SCAN, since our DFT code can't add it with our PAW files that hold 4f electrons in the core."], "caution": "The crystal's structure or ground state is in some doubt; see the notes after the results.", "structure": {"cell": {"a": 6.511}, "sites": [["Tm", "4a", 0, 0, 0], ["Pt", "4c", 0.25, 0.25, 0.25], ["Sb", "4b", 0.5, 0.5, 0.5]], "relaxed_in": "r²SCAN", "starting_structure": "a calculated one from the Materials Project"}, "values": {"trapping_energy_eV": 0.0}, "ground_state": {"method": "r²SCAN", "program": "our DFT code", "energy_above_hull_meV_per_atom": 0, "magnetic_order_without_4f_moments": "none"}, "notes_on_the_results": {"notes": ["The supercell has 48 atoms, and its images lie 11.3 Å apart. In that cell, at one mean-value k-point, away from Γ, VASP relaxed three starting distortions with PBEsol, in which none bound the hole, and then the likeliest of them with r²SCAN. In r²SCAN, at that k-point, the undistorted cell's highest filled orbital is 46% on Tm, 35% on Pt and 19% on Sb, counting only what lies within spheres about the atoms.", "No self-trapped hole was found. From the likeliest starting structure it spread too far to count as localised in both functionals, even when the forces that it exerts on the atoms were artificially increased. So the trapping energy is given as 0. A large polaron, wider than the cell, isn't ruled out.", "A starting distortion around a single atom was calculated for Tm, Pt and Sb. Much of the valence-band top lies on Pt. The 4f shell of Tm is frozen, so the hole can't go into it here. If it does in the real crystal, it is trapped more deeply.", "The remaining notes are on the crystal's structure and ground state.", "Without spin–orbit coupling, a narrow gap in r²SCAN of a compound of Sb, Te, Hg or Tl can be too wide as well as too narrow."]}, "run_times": {"this_property": ["Our DFT code, r²SCAN single point (3 atoms, 5×5×5 k-mesh): 4 s on 4 vCPUs (AMD EPYC).", "Our DFT code, r²SCAN DFPT permittivity and Born charges with their ground state (3 atoms, 5×5×5 k-mesh): 31 s on 4 vCPUs (AMD EPYC).", "Our DFT code, r²SCAN DFPT Γ-point phonons with their ground state (3 atoms, 5×5×5 k-mesh): 48 s on 4 vCPUs (AMD EPYC)."]}}